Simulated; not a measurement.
{"formula": "Ce3Pd3Bi4", "space_group": "I-43d", "property": "sound speeds, the Debye temperature, and rough estimates of the thermal conductivity", "method": {"name": "Christoffel's equation for sound, starting from the crystal as relaxed in vdW-DF3-opt2", "program": "VASP 6.6.1", "run_in": "vdW-DF3-opt2", "by_quantity": ["Debye temperature, longitudinal speed of sound, transverse speed of sound: vdW-DF3-opt2, from the elastic constants"], "in_general": "The elastic constants, from strained cells in the ground state's own method, give the speeds and the Debye temperature. Cahill's model gives the conductivity of a glass, and Slack's formula a rough one for the crystal, with no scattering calculated and the anharmonicity guessed from Poisson's ratio. In our test on 51 measured crystals, with r²SCAN's elastic constants, Slack's was typically off by a factor of 2.6, either way. The ground state's own program gives the stresses. Our own scripts fit the elastic constants to them, and apply the published formulas."}, "structure": {"cell": {"a": 9.978}, "sites": [["Ce", "12a", 0.375, 0, 0.25], ["Pd", "12b", 0.875, 0, 0.25], ["Bi", "16c", 0.087, 0.087, 0.087]], "relaxed_in": "vdW-DF3-opt2", "starting_structure": "a calculated one from the Materials Project"}, "values": {"longitudinal_sound_speed_of_a_polycrystal_in_km/s": 3.53, "shear_sound_speed_of_a_polycrystal_in_km/s": 1.85, "Debye_mean_of_the_sound_speeds_in_km/s": 2.07, "highest_sound_speed_in_any_direction_in_km/s": 3.55, "lowest_sound_speed_in_any_direction_in_km/s": 1.81, "acoustic_impedance_of_a_polycrystal_in_MRayl": 37.1, "Debye_temperature_from_the_elastic_constants_in_K": 211, "least_lattice_thermal_conductivity_at_300_K_by_Cahill's_model_in_W/(m_K)": 0.46, "lattice_thermal_conductivity_at_300_K_by_Slack's_formula_in_W/(m_K)": 1.8}, "notes_on_the_results": {"notes": ["Sound, from the elastic constants by VASP's vdW-DF3-opt2: in a polycrystal 3.53 km/s lengthwise and 1.85 in shear, from a bulk modulus of 82.8 GPa, a shear modulus of 36.1 GPa and a density of 10.53 g/cm³. Its acoustic impedance is 37.1 MRayl.", "The three waves' speeds in km/s are 3.50, 1.88 and 1.88 along a. Over all directions they range from 1.81 to 3.55.", "Debye temperature: 211 K, from a mean speed of 2.07 km/s, which is over the single crystal's directions and weights the slowest waves most.", "Cahill's model gives 0.46 W/(m K) at 300 K for the conductivity that its lattice would have as a glass, which is roughly the least that it could have.", "Slack's formula gives 1.8 W/(m K) at 300 K, for 20 atoms in the primitive cell and a Grüneisen parameter of 1.83, which is only guessed from Poisson's ratio, 0.31. No scattering of phonons was calculated."]}, "run_times": {"this_calculation": ["The learned potential PET-OMat, finite-difference Hessian to precondition DFT's relaxation, 2 runs (20 atoms): 12 s each on 4 vCPUs (AMD EPYC).", "VASP, vdW-DF3-opt2 relaxation in a fixed cell for the elastic constants, 2 runs (20 atoms, 7×7×7 k-mesh, 3 steps): 67 min to 4.2 h each on 32 vCPUs (Intel Xeon).", "Together these used 171 vCPU-hours."]}}